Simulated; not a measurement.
{"formula": "MnIr4Al3", "space_group": "Pmmm", "property": "orbital make-up of the electronic states", "method": {"name": "r²SCAN, with Löwdin's projections of the states", "program": "our DFT code", "known_error": "In our tests on 61 crystals, our DFT code and VASP agreed within 0.05 eV on a centre and 1 point on a share nine times in ten, but another choice of orbitals often changes a share by 10 to 60% of itself, and typically moves a centre by 0.1 eV, or by 0.3 for an early metal's d and 0.7 for a metal's p."}, "notes": ["Our DFT code projects the states on free atoms' orbitals, made orthogonal by Löwdin's method, and our own script averages over energy, so counts and shares are approximate.", "A shell's centre is the mean energy of the middle 80% of its filled states, over all its element's atoms, and its marks are the means around their 10% and 90% points. Its count includes its share of the bonds, so a formally empty shell has one too.", "Energies are from the Fermi level, and states are counted down to −12 eV, or −17 for Al 3p. A shell may have gaps between its marks, so its centre is a mean and needn't be a level. Weight in a distant band can pull a mark far out, and the centre too.", "Densities of states are of both spins, and are converged to about 5%, except beside narrow peaks and in dips. Those at the Fermi level are averaged over about 0.1 eV, so beside a steep edge they take in its tail.", "The rest of the states lies in shells that aren't named, such as most elements' outer s, or in no orbital, as between the atoms. Most metals' empty p shells aren't projected on, so their neighbours' counts and shares take in part of that weight.", "These states are calculated without spin–orbit coupling, which would split Ir 5d.", "The remaining notes are on the crystal's structure and ground state.", "r²SCAN can give a metal moments that are too large, or that the real one lacks, and can choose the wrong order."], "caution": "The crystal's structure or ground state is in some doubt; see the notes after the results.", "structure": {"cell": {"a": 2.991, "b": 4.259, "c": 8.512}, "sites": [["Mn", "1a", 0, 0, 0], ["Ir", "1f", 0.5, 0.5, 0], ["Ir", "1h", 0.5, 0.5, 0.5], ["Ir", "2s", 0.5, 0, 0.2562], ["Al", "1c", 0, 0, 0.5], ["Al", "2r", 0, 0.5, 0.248]], "relaxed_in": "r²SCAN", "starting_structure": "a calculated one from the Alexandria database"}, "values": {"filled_shells": {"Mn 3d": {"electrons_per_atom": 5.5, "centre_eV": -3.03, "lower_mark_eV": -5.4, "upper_mark_eV": -1.0}, "Ir 5d": {"electrons_per_atom": 8.2, "centre_eV": -3.61, "lower_mark_eV": -6.2, "upper_mark_eV": -1.5}, "Al 3p": {"electrons_per_atom": 2.2, "centre_eV": -5.12, "lower_mark_eV": -8.8, "upper_mark_eV": -1.8}}, "states_at_the_fermi_level_per_eV_per_atom": 0.22, "mean_states_per_eV_per_atom_in_ranges_from_the_fermi_level": {"−1.5 to 0 eV": 0.37, "−0.3 to 0 eV": 0.26, "0 to 0.3 eV": 0.18, "0 to 1.5 eV": 0.39}, "shares_at_the_fermi_level_percent": {"Ir 5d": 62, "Mn 3d": 20, "Al 3p": 9, "the rest": 9}, "states_at_the_fermi_level_per_eV_per_atom_of_its_element": {"Mn 3d": 0.35, "Ir 5d": 0.28, "Al 3p": 0.055}}, "ground_state": {"method": "r²SCAN", "program": "our DFT code", "energy_above_hull_meV_per_atom": 6, "magnetic_order": "antiferromagnetic"}, "notes_on_the_results": {"notes": ["Within 1.5 eV of the Fermi level the density of states, per eV and atom and averaged over about 0.1 eV, is highest (0.81) at the lower end of that range. Within 1.5 eV of the Fermi level it is lowest (0.14) at +0.30 eV.", "The remaining notes are on the crystal's structure and ground state.", "In its magnetic order, a distortion shifts atoms by up to 0.01 Å, which is averaged out in the structure that is given."]}, "run_times": {"this_property": ["Our DFT code, r²SCAN single point with density of states (32 atoms, 96 k-points, 768-point k-mesh for the density of states, spin-polarised): 3.0 min on 16 vCPUs (AMD EPYC)."]}}